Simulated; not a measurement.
{"formula": "Ba3Si2As4", "space_group": "C2/c", "property": "point defect", "of": {"defect": "Si vacancy"}, "method": {"name": "HSE06 supercell at one k-point, with the atoms held where r²SCAN+rVV10 left them after a search in PBEsol, and corrected for its size", "program": "VASP 6.6.1, with our DFT code for the band gap and the permittivities, and pydefect 0.10.1 for the correction", "known_error": "This sort of defect wasn't checked systematically, but donors' levels deeper than 0.1 eV were 0.3 eV from measured ones on average, and anion vacancies' 0.5 eV."}, "notes": ["Charges from +2 to −2 were calculated, in a supercell of 54 atoms whose images lie 10.9 Å apart. There, at one mean-value k-point, away from Γ, VASP relaxed 16 defect structures with PBEsol, and then, with r²SCAN+rVV10, the best at each charge that the defect held. A relaxation stops, often at its first step in the second functional, once it is predicted to gain under 4 meV more in the first or 8 meV in the second, and that gain is counted. One that runs out of steps may have up to 50 meV left. The size correction (after Kumagai and Oba) uses a static permittivity of 16 to 21 by axis."], "caution": "Some of these results are doubtful; see the notes after them.", "structure": {"cell": {"a": 9.566, "b": 17.481, "c": 7.718, "beta": 122.58}, "sites": [["Ba", "4e", 0, 0.0565, 0.25], ["Ba", "4e", 0, 0.5659, 0.25], ["Ba", "4e", 0, 0.8097, 0.25], ["Si", "8f", 0.148, 0.3186, 0.3435], ["As", "8f", 0.2394, 0.4276, 0.2545], ["As", "8f", 0.2455, 0.198, 0.2945]], "relaxed_in": "r²SCAN+rVV10", "starting_structure": "a measured one from the Crystallography Open Database"}, "values": {"host_band_gap_eV": 1.32, "stable_charges": [2, 0], "further_charges_may_be_stable": true, "transition_levels": [{"charges": "+2/0", "above_valence_band_eV": 0.96, "below_conduction_band_eV": 0.36}]}, "ground_state": {"method": "r²SCAN+rVV10", "program": "our DFT code", "energy_above_hull_meV_per_atom": 0, "magnetic_order": "none"}, "notes_on_the_results": {"notes": ["VASP then ran HSE06 on five of the defect's structures and on the perfect cell, with the atoms held. Those are the states that were stable in r²SCAN or might become so, and the hybrid hasn't tested any other charge. The valence-band top is the perfect cell's highest level, moved by r²SCAN's step from its k-point to the true top, and the gap of 1.3 eV is HSE06's by our DFT code.", "As the Fermi level rises through the gap, the defect's charge goes from +2 to 0. (+2/0) lies 0.96 eV above the valence-band top and 0.36 eV below the conduction-band bottom. It takes more than one electron at once (negative U), and there the charge +1 lies 0.13 eV higher. No negative state was found to be stable in the gap (though the crossing (0/−1) lies only 0.21 eV inside the conduction band).", "Counting from the valence-band top, the study from r²SCAN+rVV10's energies, in the same gap, has (+2/0) at 0.88 eV.", "At a charge of 0, one As atom nearby moves 1.7 Å towards the site, and then has 1 Si at 2.43 Å and 1 As at 2.47 Å. At a charge of +2, one As atom nearby moves 2.2 Å, into the empty site, and then has 1 Si at 2.44 Å and 2 As at 2.49 Å.", "At a charge of +2 it has in effect become As on Si's site beside a vacancy of As. No barrier to that change was calculated, so a plain vacancy may persist, with other levels. Only the nearest neighbours are listed, so longer bonds may be left out.", "The study in r²SCAN has these doubts, which the hybrid hasn't tested. Two or more of the vacancy's holes can bond the anions around it in many ways, and the search began from few of those. In our tests on cations' vacancies a wider one lowered some states by over 1 eV, and changed the stable charges of 25 of 38, mostly by adding a positive one low in the gap. So at the charges that hold that many holes the energy may be too high, and a stable charge or a level may be missing or wrong.", "The remaining notes are on the crystal's structure and ground state.", "At its size, the gap in r²SCAN+rVV10 is typically 20 to 40% too narrow, by our tests, and can be under half the real one."]}, "run_times": {"this_property": ["Our DFT code, r²SCAN single point (18 atoms, 3×3×3 k-mesh): 14 s on 4 vCPUs (AMD EPYC).", "Our DFT code, r²SCAN single point (18 atoms, 80 k-points): 10 s on 16 vCPUs (AMD EPYC).", "Our DFT code, r²SCAN single point with band energies, 4 runs (18 atoms, 3×3×3 k-mesh): from 8 s (bands at 15 k-points) to 19 s (bands at 71 k-points) on 16 vCPUs (AMD EPYC), summing to 46 s.", "Our DFT code, r²SCAN single point with band energies (18 atoms, 36 k-points, bands at 4 k-points): 11 s on 4 vCPUs (AMD EPYC 9R45).", "Our DFT code, HSE06 single point with band energies (18 atoms, 36 k-points, bands at 4 k-points): 2.5 min on 32 vCPUs (AMD EPYC).", "Our DFT code, r²SCAN DFPT Γ-point phonons, permittivity and Born charges with their ground state (18 atoms, 48 k-points, further k-points of its own for the field's response): 9 s on one H100 GPU.", "pydefect, finite-size charge corrections, 21 runs: 1 to 3 s each on 4 vCPUs (AMD EPYC), summing to 41 s.", "Its runs, timed or not, include those on the perfect crystal, and the semilocal search for the defect's structures."]}}